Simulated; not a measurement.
{"formula": "Nd3NiAlS7", "space_group": "P6_3", "property": "magnetic ground state among collinear orders", "method": {"name": "r²SCAN", "program": "our DFT code", "known_error": "On insulators without a U in our tests, it told rightly whether a magnet has a net moment or is an antiferromagnet in 124 of 135, missed measured ordered moments by 0.4 μB on average, and gave an order to 9 of 22 that really have none. Its competing phases and elements may have used one too. Put on one zero, their energies agreed within 0.13 meV per atom in nine of ten, but about one magnetic run in fifty ended in another state."}, "notes": ["The moments are spins alone, and a site's is that within a sphere whose radius is about 0.4 of its atom's shortest bond.", "Nd is calculated as trivalent, with its 4f electrons held in the core, so their moment and levels are left out. Its PAW file is pslibrary's, regenerated with an added f projector that was set by agreement with VASP."], "caution": "Some of these results are doubtful; see the notes after them.", "values": {"magnetic_order_without_4f_moments": "antiferromagnetic", "kind_of_order_is_decided_in_this_method": true, "net_moment_without_4f_moments_μB_per_formula_unit": 0.0, "site_moments_without_4f_moments_μB": {"Ni": [1.39, -1.39]}, "list_of_orders": [{"order": "the ground state's order (spins opposed in all of the Ni–Ni pairs at 3.12 Å and none at 9.86 Å)", "energy_meV_per_magnetic_atom": -24}, {"order": "spins opposed in all of the Ni–Ni pairs at 3.12 Å and 2/3 at 9.86 Å", "energy_meV_per_magnetic_atom": -24}, {"order": "spins opposed in half of the Ni–Ni pairs at 3.12 Å and none at 9.86 Å", "energy_meV_per_magnetic_atom": -12.1}, {"order": "spins opposed in half of the Ni–Ni pairs at 3.12 Å and 2/3 at 9.86 Å", "energy_meV_per_magnetic_atom": -12.0}, {"order": "parallel spins", "energy_meV_per_magnetic_atom": 0}]}, "structure": {"cell": {"a": 9.877, "c": 6.203}, "sites": [["Nd", "6c", 0.1538, 0.3759, 0], ["Ni", "2a", 0, 0, 0.3219], ["Al", "2b", "1/3", "2/3", 0.4237], ["S", "2b", "1/3", "2/3", 0.7821], ["S", "6c", 0.0952, 0.2264, 0.5834], ["S", "6c", 0.0943, 0.5709, 0.2787]], "relaxed_in": "r²SCAN", "starting_structure": "a calculated one from the Materials Project"}, "ground_state": {"method": "r²SCAN", "program": "our DFT code", "energy_above_hull_meV_per_atom": 0}, "notes_on_the_results": {"notes": ["By their coarse meshes of k-points, the list's energies can be several meV off.", "Spins are opposed in all of the Ni–Ni pairs at 3.10 Å. The spins form alternating (001) layers, 3.1 Å apart.", "This is the lowest state found from seven collinear starts. The list's distances and energies, per Ni, are from rougher runs with fewer k-points, on the structure relaxed from parallel spins. With the two compared states relaxed and with the full k-points, this state lies 25 meV per Ni below parallel spins. The list leaves out further states, from −1.2 up.", "Without a U, the gap in r²SCAN of a compound with moments on an open d shell can be several times too narrow."]}}